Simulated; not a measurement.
{"formula": "CdP6N12H4", "space_group": "Cmce", "property": "refractive index and optical absorption", "method": {"name": "r²SCAN by independent particles, moved to HSE06's gap, without excitons, local fields, phonons or spin–orbit coupling", "program": "dft", "known_error": "In our tests on 54 crystals with direct gaps over 1.2 eV, it missed the refractive index measured below the gap by 3% on average, while Abbe numbers were about a quarter too high, and absorption near the edge was often only half the measured."}, "notes": ["Coordinates of k are in the reciprocal axes of the conventional cell.", "The remaining notes are on the crystal's structure and ground state.", "The gap in r²SCAN is typically 20 to 30% too narrow, by our tests."], "structure": {"cell": {"a": 8.558, "b": 4.89, "c": 21.94}, "sites": [["Cd", "4a", 0, 0, 0], ["P", "8f", 0, 0.0897, 0.2877], ["P", "16g", 0.1643, 0.001, 0.4093], ["N", "8f", 0, 0.0874, 0.7731], ["N", "8f", 0, 0.1139, 0.4338], ["N", "16g", 0.1509, 0.0166, 0.3323], ["N", "16g", 0.1907, 0.1875, 0.0699], ["H", "16g", 0.2435, -0.006, 0.8108]], "relaxed_in": "r²SCAN", "starting_structure": "a guess, made by putting other elements into another crystal's structure, and relaxing or resizing it with learned potentials"}, "values": {"refractive_index_at_long_wavelengths": 1.94, "electronic_permittivity": 3.78, "refractive_index_at_589_nm": 1.97, "refractive_index_at_589_nm_by_polarisation": {"along a": 1.97, "along b": 1.99, "along c": 1.95}, "birefringence_at_long_wavelengths": 0.034, "birefringence_at_589_nm": 0.039, "abbe_number": 47, "onset_of_direct_absorption_at_1_per_μm_eV": 5.79, "onset_above_band_gap_eV": 0.15, "onset_of_direct_absorption_at_10_per_μm_eV": 6.14, "direct_absorption_at_589_nm_per_μm": 0, "efficiency_of_an_ideal_solar_cell_0.5_μm_thick_by_direct_absorption_percent": 0.0}, "ground_state": {"method": "r²SCAN", "program": "dft", "energy_above_hull_meV_per_atom": 0, "magnetic_order": "none"}, "notes_on_the_results": {"notes": ["Every transition is moved up by 0.93 eV, which makes the least direct gap 5.64 eV, as in HSE06. That is also its band gap.", "The transition across r²SCAN's least direct gap, at the zone-boundary point k = (1, 0, 0), is forbidden or nearly so: its Kane energy 2|p|²/m is under 0.01 eV. The first transition at that point whose mean Kane energy is 1 eV or more lies 0.52 eV higher.", "Some polarisation reaches 1 per μm at 5.76 eV, and at 5.97 eV all of them do, a spread of 0.21 eV. By axis, it is first reached at 5.96 eV along a, 5.76 eV along b and 5.97 eV along c.", "Up to 13 eV, the mean ε₂, smoothed by 0.1 eV, has a peak of 5.1 at 9.0 eV.", "The onsets share the error of HSE06's gap. In our tests on crystals other than halides to which it gave 4 to 6 eV, HSE06 missed 14 measured band gaps by 0.4 eV on average, nearly always too narrow, and 28 edges of absorption by as much, either way."]}, "run_times": {"this_property": ["HSE06 single point with band energies (46 atoms, 16 k-points, bands at 6 k-points): 60 s on 16 vCPUs (Intel Xeon).", "r²SCAN single point with independent-particle optics (46 atoms, 40 k-points, 20-point k-mesh for the optics, 226 bands, k·p interpolation between the k-points): 56 s on 16 vCPUs (Intel Xeon).", "r²SCAN single point with independent-particle optics (46 atoms, 40 k-points, 1 k-point for the optics, 75 empty bands): 22 s on 16 vCPUs (Intel Xeon).", "Together these used 37 vCPU-minutes."]}}